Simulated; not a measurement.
{"material": "amorphous P₁₂Se₈₈", "nominal_atomic_percent": {"P": 12.0, "Se": 88.0}, "how_its_cells_were_made": "A learned potential (a NEP) cooled 6 melts of about 100 atoms (starting temperature 1200 K) at 0.7 K/ps, under 0.3 GPa, and another, PET-MAD, annealed them. VASP, in r²SCAN+rVV10 without spin, then relaxed each glass's atoms and volume at 0 K. The melts were cooled under a load, which was chosen to bring six trial glasses near their measured densities. So fast a quench leaves more disorder than a real glass has, and the composition may really crystallise or unmix.", "cell": "Number 6 of 6. One cell's values scatter about the glass's.", "atoms_in_the_cell": {"P": 12, "Se": 88}, "structure": {"method": "A learned potential's quench, last relaxed in r²SCAN+rVV10 by our DFT code.", "cubic_cell_side_angstrom": 14.419, "positions_angstrom": {"P": [[1.18, 10.34, 14.35], [13.74, 0.28, 10.96], [11.97, 7.71, 3.1], [12.5, 13.51, 4.25], [12.92, 2.54, 1.91], [9.77, 9.34, 5.34], [14.33, 13.06, 6.79], [10.94, 6.69, 7.53], [1.93, 5.45, 12.86], [8.62, 11.62, 13.52], [2.37, 12.88, 4.21], [3.73, 6.51, 0.87]], "Se": [[9.39, 4.61, 13.64], [1.91, 10.17, 2.09], [0.59, 4.13, 11.48], [9.71, 8.32, 3.34], [2.79, 12.39, 2.02], [7.16, 3.38, 5.89], [12.85, 12.44, 8.43], [12.54, 7.74, 10.56], [1.03, 9.95, 7.04], [11.56, 5.15, 5.94], [5.14, 4.43, 6.34], [11.71, 1.86, 0.1], [1.6, 3.4, 3.49], [7.28, 2.47, 9.35], [6.46, 2.91, 13.0], [8.07, 0.42, 8.58], [14.14, 12.53, 10.38], [8.22, 2.32, 11.53], [12.44, 8.26, 8.19], [7.0, 6.0, 11.04], [14.39, 11.97, 13.82], [3.73, 0.25, 3.9], [0.36, 5.44, 9.53], [10.13, 0.9, 7.5], [9.09, 13.64, 13.55], [6.9, 7.85, 9.6], [7.58, 11.96, 6.48], [0.09, 1.49, 9.13], [9.51, 10.32, 9.06], [11.21, 2.09, 9.18], [0.36, 3.58, 6.47], [0.14, 0.75, 12.84], [9.19, 0.93, 3.8], [13.45, 0.54, 5.69], [6.45, 13.93, 1.76], [6.1, 11.64, 1.55], [10.54, 11.52, 10.75], [11.49, 0.62, 10.99], [11.55, 11.29, 2.3], [2.82, 11.5, 11.47], [10.27, 10.22, 12.7], [3.9, 11.61, 5.41], [10.35, 5.43, 9.32], [11.81, 2.57, 3.76], [7.22, 6.39, 1.34], [0.23, 1.15, 1.93], [6.78, 11.06, 12.17], [13.76, 4.68, 1.56], [5.55, 6.75, 6.17], [8.21, 5.51, 3.26], [3.25, 13.92, 8.8], [13.19, 11.66, 5.3], [7.58, 10.03, 5.1], [7.25, 3.32, 3.53], [2.67, 3.11, 1.3], [9.6, 2.74, 0.63], [4.68, 0.69, 7.38], [1.87, 4.64, 7.92], [5.35, 7.77, 1.9], [4.81, 13.9, 13.14], [0.23, 8.28, 13.95], [13.2, 13.22, 2.09], [12.71, 5.48, 14.06], [1.56, 7.56, 12.13], [1.69, 8.8, 8.97], [5.32, 6.52, 12.6], [2.29, 1.3, 9.95], [3.53, 10.03, 9.81], [4.98, 7.54, 8.28], [10.27, 13.27, 4.47], [8.19, 10.64, 1.1], [7.03, 14.39, 4.02], [3.2, 1.57, 5.77], [13.79, 5.72, 5.59], [3.28, 10.41, 13.48], [1.94, 6.8, 2.31], [2.58, 5.5, 4.14], [10.3, 7.21, 10.9], [6.2, 13.1, 11.34], [2.68, 9.61, 5.41], [4.57, 1.67, 12.38], [12.49, 9.29, 1.5], [9.06, 7.65, 6.81], [10.6, 6.33, 0.31], [12.96, 8.35, 4.97], [3.73, 5.07, 11.54], [7.3, 11.16, 8.65], [4.57, 4.43, 1.46]]}}, "density": {"method": "The volume that VASP's r²SCAN+rVV10 gave after the learned potential's quench.", "known_error": "It was about 4% under the measured density in 32 chalcogenide glasses and films.", "g_per_cm3": 4.06}, "thermal_conductivity": {"method": "Calculated by the harmonic theory of Allen and Feldman, in r²SCAN+rVV10 without spin, by our plane-wave PAW DFT code. That relaxed the cell's atoms again at its volume, to 0.003 eV/Å, and found its force constants by perturbation theory, at 300 eV and Γ. They were interpolated to 4×4×4 wavevectors, with the long-ranged forces of the Born charges. A mode's diffusivity sums its couplings to the others by the heat flux, and we gave that sum's delta function a Gaussian's standard deviation of 0.37 meV, which is four spacings of the lower half of the modes. The modes have Bose–Einstein statistics, and the structure is frozen at every temperature. Anharmonicity, the long free paths of sound waves, any electrons' heat and a film's interfaces are left out.", "known_error": "It usually reads low, and it failed its check on changes. For about 35 chalcogenide glasses and films at room temperature, it gave a median of about 0.75 of the measured value, and 0.6 to 1.15 for eight in ten. Most bulk selenides read about 0.7, as did Ge₂Sb₂Te₅, the best-measured film, while one laboratory's films and two Te-rich glasses mostly read high. It followed the changes among bulk Ge–Ga–Se glasses, but among like tellurides it did worse than assuming none. Other temperatures are unchecked, and many such glasses soften or crystallise below 600 K.", "cautions": ["Some of these results are doubtful; see the notes after them."], "at_300_k_w_per_m_k": 0.128, "along_x_y_and_z_at_300_k_w_per_m_k": [0.123, 0.116, 0.144], "by_temperature_w_per_m_k": {"100 K": 0.119, "150 K": 0.124, "200 K": 0.126, "250 K": 0.127, "300 K": 0.128, "400 K": 0.128, "500 K": 0.129, "600 K": 0.129}, "notes_on_the_results": {"cautions": ["In this cell, some interpolated modes away from Γ are imaginary, and are left out."]}}, "dielectric_response": {"method": "Perturbation theory in r²SCAN+rVV10 by our DFT code, on one shifted k-point, with the ions' part from the harmonic modes at Γ. One soft mode can dominate that part in a cell.", "known_error": "These weren't checked against measurements, and defect levels in a quenched cell's gap can inflate them. In 99 chalcogenide cells the electronic constant was a median 6% above that of a method in VASP, and the static one 9%.", "electronic_dielectric_constant": 7.63, "static_dielectric_constant": 11.1, "mean_born_charges_e": {"P": 1.59, "Se": -0.22}}, "run_times": ["r²SCAN+rVV10 relaxation, perturbation theory with a field and Allen–Feldman sums in our DFT code (100 atoms): 1,084 s on 16 vCPUs (AMD EPYC)."]}